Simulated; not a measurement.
{"formula": "Sc2ZrRh3", "space_group": "P4/mmm", "property": "optical response and colour of a metal", "method": {"name": "r²SCAN", "program": "dft", "known_error": "In our tests on 21 metals, its reflectance near 633 nm missed the measured one by 4 percentage points in the median, but by 19 to 28 in copper, TiN and AuAl₂, and in an earlier test by 38 in VN."}, "notes": ["The spectrum is that of independent particles, without local fields or spin–orbit coupling. The free electrons' damping isn't calculated, but taken as 0.1 eV. The transitions between bands are smeared by 0.1 eV, and their lifetimes, which would smooth peaks and dips, are left out.", "A reflectance is a flat surface's at normal incidence, and the colour is that of its mirror reflection in daylight. They and ε are means over polarisations. The film is free-standing and has that mean ε, and the sunlight is AM1.5G. The sphere is far smaller than the wavelength, and a value for a range is a mean over photon energy. The dip is the lowest clear local minimum from 390 to 750 nm, and its place is only rough.", "The lowest plasmon is taken as the first energy at which ε₁ rises through zero with an ε₂ under 2, or under 5 if that zero is sharp. The strongest peak of energy loss can lie far higher. Over 8 eV ε₁ often grazes zero, so the plasmon can be many eV wide, and another zero could have counted. Its energy hasn't been tested against measurement."], "structure": {"cell": {"a": 3.235, "c": 9.748}, "sites": [["Sc", "2g", 0, 0, 0.3369], ["Zr", "1a", 0, 0, 0], ["Rh", "1d", 0.5, 0.5, 0.5], ["Rh", "2h", 0.5, 0.5, 0.1659]], "relaxed_in": "r²SCAN", "starting_structure": "a calculated one from the Alexandria database"}, "values": {"unscreened_plasma_energy_of_free_electrons_eV": 4.89, "least_unscreened_plasma_energy_over_polarisations_eV": 4.71, "polarisation_of_plasmon_and_onset": "none, as they are those of the mean ε", "lowest_plasmon_eV": 11.09, "interband_onset_eV": null, "reflectance_percent": {"450 nm": 32, "550 nm": 42, "633 nm": 52, "650 nm": 53}, "permittivity_at_633_nm": {"ε1": -3.4, "ε2": 12}, "dip_in_reflectance": {"wavelength_nm": 440, "reflectance_percent": 32}, "interband_ε2": {"0.5 eV": 76, "0.75 eV": 34, "1 eV": 21, "1.25 eV": 19, "1.5 eV": 16, "2 eV": 11, "3 eV": 7.9, "5 eV": 14}, "plasmonic_quality_−ε1/ε2_at_633_nm": 0.27, "colour_CIELAB": {"L*": 71, "a*": 6, "b*": 13, "C*": 14}, "sunlight_absorbed_by_an_opaque_piece_percent": 43, "daylight_through_a_10_nm_film_percent": 42, "width_of_hyperbolic_range_eV": 0.0, "absorption_of_a_small_sphere_in_water_um2_per_um3": {"400 to 700 nm": 19, "700 to 1350 nm": 7.2}, "mean_interband_ε2_from_800_to_2500_nm": 28}, "ground_state": {"method": "r²SCAN", "program": "dft", "energy_above_hull_meV_per_atom": 25, "magnetic_order": "none"}, "notes_on_the_results": {"notes": ["The free electrons' plasma energy is 4.89 eV (4.7 across c and 5.2 along c). The mean ε₁ first rises through zero at 2.28 eV, but with an ε₂ of 9.2 that is too damped to count as a plasmon. The lowest zero that is sharp, or has little loss, is the plasmon at 11.09 eV.", "Up to 8 eV, the mean ε₂ of the transitions between bands has a local peak of 24 at 4.3 eV. It is already over 1 at 0.3 eV, the lowest energy that is looked at, so no onset is given. A clear window, in which it stays under 1 just above the plasmon, is looked for only where the plasmon lies under 5 eV.", "Between 0.5 and 5 eV, a small sphere of it in water absorbs with its most prominent peak at 2.33 eV, where its cross-section for each volume is 23 μm² per μm³ and ε is 0.60 + 8.7i. By 5 eV that cross-section has risen further, to 38. The sphere's plasmon needs ε₁ near −3.5 and a small ε₂."]}, "run_times": {"this_property": ["r²SCAN single point with independent-particle optics (6 atoms, 588 k-points, 147-point k-mesh for the optics, 106 bands, k·p interpolation between the k-points): 48 s on 4 vCPUs (Intel Xeon)."]}}